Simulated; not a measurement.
{"formula": "MnFe2", "space_group": "I4_1/amd", "property": "plasma frequency and Fermi velocity", "method": {"name": "r²SCAN", "program": "The DFT code and BoltzTraP2 26.3.1", "known_error": "In our tests on 28 metals, its plasma frequencies missed the measured ones by 13% in the median and were mostly too high, most of all in the magnets Fe and FeSn, at 1.7 and 2.6 times the measured."}, "notes": ["BoltzTraP2 interpolated the bands from 335 irreducible k-points. The sums over the Fermi surface are at 300 K, without spin–orbit coupling. The plasma frequency is Drude's, unscreened. All electrons are taken to have one mean free path λ, which isn't calculated. Correlations that make electrons heavier are left out.", "These are the figures of the magnetic order that is given, and can change much with that order.", "The remaining notes are on the crystal's structure and ground state.", "r²SCAN puts the magnetic metals Cr, Fe and Co too low in energy beside many of their compounds, so one that has been made can seem unstable, most of all where that element is among its competing phases.", "r²SCAN can give a metal moments that are too large, or that the real one lacks, and can choose the wrong order.", "r²SCAN's large moments on Mn made several metals' volumes over 5% too large in our tests."], "structure": {"origin_choice": 2, "cell": {"a": 3.731, "c": 22.106}, "sites": [["Mn", "8e", 0, 0.25, 0.2906], ["Fe", "8e", 0, 0.25, 0.1247], ["Fe", "8e", 0, 0.25, 0.7973]], "relaxed_in": "r²SCAN", "starting_structure": "a calculated one from the Alexandria database"}, "values": {"plasma_frequency_eV": 2.43, "rms_fermi_velocity_1e5_m_per_s": 2.82, "resistivity_times_mean_free_path_1e-16_ohm_m2": 31.3, "lowest_plasma_frequency_eV": 1.49, "highest_plasma_frequency_eV": 2.78, "resistivity_times_mean_free_path_along_best_axis_1e-16_ohm_m2": 24.0, "resistivity_times_mean_free_path_along_worst_axis_1e-16_ohm_m2": 80.7}, "ground_state": {"method": "r²SCAN", "program": "dft", "energy_above_hull_meV_per_atom": 101, "magnetic_order": "antiferromagnetic"}, "notes_on_the_results": {"notes": ["The plasma frequency is 2.78 eV in the ab plane and 1.49 along c, with a root mean square of 2.43. On their own k-mesh, these sums have 0.36 states per eV and atom at the Fermi level.", "The resistivity times λ is 24.0 × 10⁻¹⁶ Ω m² in the ab plane and 80.7 along c, with a harmonic mean of 31.3."]}, "run_times": {"this_property": ["r²SCAN single point with band energies, 5 runs (12 atoms, 675 k-points, spin-polarised): from 45 s (bands at 132 k-points) to 85 s (bands at 335 k-points) on 16 vCPUs (Intel Xeon), summing to 5.7 min.", "BoltzTraP2, band interpolation and Boltzmann transport, 3 runs (12 atoms): from 7 s (22 bands, 335 irreducible k-points) to 9 s (20 bands, 132 irreducible k-points) on 4 vCPUs (AMD EPYC), summing to 24 s.", "Together these used 92 vCPU-minutes."]}}